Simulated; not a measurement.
{"property": "core-level binding energies and their shifts (XPS)", "surface": "hydroxylated hexagonal La₂O₃(0001), with 10.0 OH per nm²", "species": "F2 (fluorine), after a reaction on the surface. It is split into 2 × F (bonded to the surface's La). Within the adsorbate 1 F–F bond opened. Within the slab 3 La–O bonds opened and 1 La–O and 1 O–O bonds formed.", "structure_from": "r²SCAN+rVV10 in our DFT code relaxed it, after a search with a learned potential. That search was for the whole adsorbate and met this product on the way, so other products may lie lower, and the barrier to it wasn't calculated. In that functional it lies at -5.97 eV from the clean slab and the free adsorbate.", "series": ["Core levels of the products of the adsorption of fluorinating gases on hydroxylated hexagonal La₂O₃(0001), with 10.0 OH per nm², changing the gas", "Core levels of the products of the adsorption of F2 on hydroxylated crystalline oxides, changing the oxide"], "slab": "The slab was cut from the bulk crystal, with 2 layers of five planes, of which the lowest is held. Water was split on it, at places that were sought with the learned potential PET-MAD and ranked in r²SCAN+rVV10. Its top layer is an oxyhydroxide, with one OH in twelve buried. Its back is bare and relaxed. Here its cell has 60 O, 36 La, 12 H and 2 F in all, on 1.20 nm², which makes 0.83 of the added species per nm². The ending has many forms. This is the lowest that a search found in this cell, and an adsorbate may bring about a lower one. The clean face is metastable, as a rearranged form of a slab of 108 atoms lies about 0.2 eV lower in r²SCAN+rVV10.", "definition": "A binding energy is the energy that takes one electron out of that atom's core shell, with the other electrons relaxed and the nuclei held, as in the main line of an X-ray photoelectron spectrum (XPS). It counts from the clean face's vacuum level, with the substrate's own lines held where they are on the clean face, as spectra are aligned in practice. A measured spectrum counts from the sample's Fermi level, and so lies several eV lower, so it's the distances between the lines here, the substrate's included, that compare with one. A shift is this line less the other, so that a positive one is a higher binding energy. Its initial-state part is the change in the depth of the shell's Kohn–Sham level without a hole, and its final-state part is the rest, which is negative where the hole is better screened. Satellites, multiplets and vibrations are left out.", "method": "Plane-wave PAW DFT in VASP 6.6.1, in r²SCAN, HSE06 and PBEsol, all on that one structure, with a cutoff of 450 eV, real-space projectors, Gaussian smearing of 0.05 eV, the Γ point, and the Coulomb kernel cut off across the vacuum. The PAW files are O, La, H and F. Each energy is the difference of two self-consistent total energies, with and without the hole (ΔSCF). The hole is spherical and has no spin, and the rest of the core is frozen. The runs have no spin. The electron leaves the slab. Our own classical correction turns the thin slab, with a hole in every cell, into a thick solid with one hole. It treats the hole as a charge in a layered dielectric (after Komsa and Pasquarello, Phys. Rev. Lett. 110, 095505, 2013), whose permittivity is the slab's own answer to a field in r²SCAN. With a hole the bands' fillings are held, with few or no empty bands, so VASP's warnings of too few bands and of their order are expected. The energy is minimised until a step gains under 3 meV, or for at most 16 steps (twice, if those still gain over 30), in PBEsol from the ground state's orbitals, and then in each other functional from the last one's. That aims at the state which grows out of the ground state, though where the hole pulls an empty level down, electrons can drift into it. Charges are Bader's, from critic2, and count the hole's own. They're only a rough guide to a shift, since a hole makes its atom's basin swell, and the border between two atoms of one element moves easily. So a species' gain of Bader electrons overstates what the hole draws from the slab, most of all where its atom is bonded to the surface. A bond here is a distance within about 0.4 Å of the sum of two covalent radii.", "scale": "The calculation gives only differences, so each functional is made to match one measured line of each element, which no shift depends on: F 1s at 694.31 eV in HF gas (as given by Beach, 1985); O 1s at 539.9 eV in H2O gas (as given by Ozaki et al., 2016).", "known_errors": "Our lab check was on OH, water and small molecules on oxides, half of them on TiO₂. r²SCAN missed 14 measured shifts between two lines of one element in one sample by 0.30 eV on average, or 11% of their mean size (HSE06 by 0.31 eV and PBEsol by 0.29 eV), and by 1.1 at most, and had the right sign in 14 of the 14 of 0.2 eV or more. It missed 4 distances between lines of unlike elements by 0.34 eV on average, or 0.16% (HSE06 by 0.26 eV and PBEsol by 0.53 eV), and by 0.5 at most. That met our own marks. It had no case like this one, with such a species on this sort of substrate, so these values' errors may be larger. On the molecules by which we chose the PAW files, r²SCAN's shifts differed on average from those of all-electron PySCF, whose whole core relaxes, by 0.03 eV for F (3%; 8 molecules; 0.01 eV in the final-state part alone) and 0.03 eV for O (2%; 8 molecules; 0.05 eV in the final-state part alone). In tests on a few insulators and semiconductors, a line moved by 0.03 eV on average and 0.16 at most with the holes twice as far apart, at the same coverage (21 holes, in PBEsol); by 0.03 eV on average and 0.10 at most with a thicker slab (9 holes, in PBEsol); by 0.01 eV on average and 0.08 at most with a finer k-mesh (15 holes, in PBEsol); by 0.03 eV on average and 0.13 at most with a cutoff of 600 eV and exact projectors (9 holes, in r²SCAN). Between our thin slabs of one compound, the distance of the substrate's own lines from each other varies by up to about 0.4 eV (0.7 in SrTiO₃). No shift of a surface species from a free molecule was checked against measurements, and such a one also has the error of the face's vacuum level. The lines are for this coverage, and include the field of the species in the other cells. In three PBEsol tests outside metals, a quarter of the coverage moved a line by 0.14 to 0.37 eV, or 14 to 27% of the species' change to the vacuum level. A line also depends on its structure: bonds 0.02 Å shorter moved one molecule's Hf 4f by 0.22 eV.", "not_calculated": "La's line, which charge transfer splits in two.", "substrate": {"about": "Its own lines are of a hole on one atom near the clean slab's middle, which is only 6 Å under its outermost atoms, moved by their initial-state shifts to the mean of that element's atoms there.", "doubt": "The energy of the hole in O was slow to settle, so such a line, and the shifts from it, are less sure.", "binding_energy_eV": {"O 1s": {"r²SCAN": 532.08, "HSE06": 532.0, "PBEsol": 532.34}}, "standard_deviation_of_those_atoms'_levels_in_r²SCAN_eV": {"O": 0.11}, "electronic_permittivity_in_the_slab's_middle_in_r²SCAN": 4.2, "change_of_the_vacuum_level_from_the_clean_face's_in_r²SCAN_eV": 1.0}, "lines": [{"line": "F 1s", "atom": "F1", "which_is": "F, bonded to 3 La of the surface", "atoms_like_it_with_itself": 1, "bond_lengths_ang": {"surface La": [2.44, 2.45, 2.67]}, "height_over_the_clean_face's_outermost_heavy_atom_ang": -0.7, "doubt": "Its energy was slow to settle, as La₂O₃'s is without a hole too, and so is a little less sure.", "binding_energy_eV": {"r²SCAN": 687.49, "HSE06": 687.39, "PBEsol": 687.49}, "shifts": [{"from": "free F2's F bonded to F", "eV": {"r²SCAN": -9.26, "HSE06": -9.35, "PBEsol": -9.35}, "initial-state_part_in_r²SCAN_eV": -6.15, "final-state_part_in_r²SCAN_eV": -3.11}], "in_r²SCAN": {"bader_charge_without_and_with_the_hole_e": [-0.82, -0.04], "species'_gain_of_bader_electrons_with_the_hole": 0.21, "correction_for_the_hole's_images_already_included_eV": 2.86}}, {"line": "F 1s", "atom": "F2", "which_is": "F, bonded to La of the surface", "atoms_like_it_with_itself": 1, "bond_lengths_ang": {"surface La": [2.36]}, "hydrogen_bonds": ["accepted from O, 1.87 Å from the H", "accepted from O, 1.95 Å from the H", "accepted from O, 1.82 Å from the H"], "height_over_the_clean_face's_outermost_heavy_atom_ang": 0.7, "doubt": "Its energy was slow to settle, as La₂O₃'s is without a hole too, and so is a little less sure.", "binding_energy_eV": {"r²SCAN": 686.59, "HSE06": 686.45, "PBEsol": 686.74}, "shifts": [{"from": "free F2's F bonded to F", "eV": {"r²SCAN": -10.16, "HSE06": -10.28, "PBEsol": -10.1}, "initial-state_part_in_r²SCAN_eV": -7.18, "final-state_part_in_r²SCAN_eV": -2.98}], "in_r²SCAN": {"bader_charge_without_and_with_the_hole_e": [-0.81, -0.02], "species'_gain_of_bader_electrons_with_the_hole": 0.21, "correction_for_the_hole's_images_already_included_eV": 3.06}}, {"line": "O 1s", "atom": "O3", "which_is": "surface O bonded to 5 La", "atoms_like_it_with_itself": 1, "bond_lengths_ang": {"La": [2.42, 2.57, 2.67, 2.86, 3.07]}, "height_over_the_clean_face's_outermost_heavy_atom_ang": -3.3, "doubt": "Its energy was slow to settle, as La₂O₃'s is without a hole too, and so is a little less sure.", "binding_energy_eV": {"r²SCAN": 531.86, "HSE06": 531.75, "PBEsol": 532.09}, "shifts": [{"from": "the substrate's own line", "eV": {"r²SCAN": -0.22, "HSE06": -0.25, "PBEsol": -0.25}, "initial-state_part_in_r²SCAN_eV": -0.07, "final-state_part_in_r²SCAN_eV": -0.15}], "in_r²SCAN": {"bader_charge_without_and_with_the_hole_e": [-1.41, -0.85], "correction_for_the_hole's_images_already_included_eV": 2.7}}, {"line": "O 1s", "atom": "O4", "which_is": "surface O bonded to O and 5 La", "atoms_like_it_with_itself": 1, "bond_lengths_ang": {"O": [1.46], "La": [2.46, 2.66, 2.72, 2.78, 2.87]}, "height_over_the_clean_face's_outermost_heavy_atom_ang": -3.5, "doubt": "Its energy was slow to settle, as La₂O₃'s is without a hole too, and so is a little less sure.", "binding_energy_eV": {"r²SCAN": 535.16, "HSE06": 535.17, "PBEsol": 535.34}, "shifts": [{"from": "the substrate's own line", "eV": {"r²SCAN": 3.08, "HSE06": 3.17, "PBEsol": 3.0}, "initial-state_part_in_r²SCAN_eV": 2.65, "final-state_part_in_r²SCAN_eV": 0.43}], "in_r²SCAN": {"bader_charge_without_and_with_the_hole_e": [-0.78, -0.45], "correction_for_the_hole's_images_already_included_eV": 2.71}}, {"line": "O 1s", "atom": "O5", "which_is": "surface O bonded to O and 3 La", "atoms_like_it_with_itself": 1, "bond_lengths_ang": {"O": [1.46], "La": [2.41, 2.49, 2.56]}, "height_over_the_clean_face's_outermost_heavy_atom_ang": -2.7, "doubt": "Its energy was slow to settle, as La₂O₃'s is without a hole too, and so is a little less sure.", "binding_energy_eV": {"r²SCAN": 535.01, "HSE06": 535.05, "PBEsol": 535.2}, "shifts": [{"from": "the substrate's own line", "eV": {"r²SCAN": 2.92, "HSE06": 3.05, "PBEsol": 2.86}, "initial-state_part_in_r²SCAN_eV": 2.47, "final-state_part_in_r²SCAN_eV": 0.45}], "in_r²SCAN": {"bader_charge_without_and_with_the_hole_e": [-0.72, -0.43], "correction_for_the_hole's_images_already_included_eV": 2.71}}, {"line": "O 1s", "atom": "O6", "which_is": "surface O bonded to H and 2 La", "atoms_like_it_with_itself": 1, "bond_lengths_ang": {"H": [0.96], "La": [2.43, 2.46]}, "height_over_the_clean_face's_outermost_heavy_atom_ang": 0.2, "doubt": "Its energy was slow to settle, as La₂O₃'s is without a hole too, and so is a little less sure.", "binding_energy_eV": {"r²SCAN": 534.24, "HSE06": 534.18, "PBEsol": 534.31}, "shifts": [{"from": "the substrate's own line", "eV": {"r²SCAN": 2.16, "HSE06": 2.18, "PBEsol": 1.97}, "initial-state_part_in_r²SCAN_eV": 0.6, "final-state_part_in_r²SCAN_eV": 1.56}], "in_r²SCAN": {"bader_charge_without_and_with_the_hole_e": [-1.35, -0.8], "correction_for_the_hole's_images_already_included_eV": 3.02}}], "agreement_of_the_functionals": {"shifts_whose_sign_they_agree_on": 6, "shifts_whose_sign_they_disagree_on": 0, "their_mean_span": "0.14 eV, or 3% of the shifts' mean size"}, "clean_face's_top_atoms'_binding_energies_in_r²SCAN_eV": ["O bonded to H and 2 La, 0.0 Å deep: 534.17", "O bonded to H and 3 La, 0.3 Å deep: 534.66", "O bonded to 4 La, 2.4 Å deep: 532.16", "O bonded to 6 La, 3.3 Å deep: 531.82", "O bonded to 5 La, 3.2 Å deep: 531.90"], "structure": {"about": "In Å, with z along the outward normal. The atoms with lines are numbered, and the rest of the species and the slab's nearest atoms follow.", "cell_ang": [[11.786, 0.0, 0.0], [-5.893, 10.207, 0.0], [0.0, 0.0, 23.0]], "atoms": ["F1 0.00 0.00 0.00", "F2 2.64 -0.77 1.35", "O3 -0.15 -1.90 -2.66", "O4 -2.26 1.21 -2.82", "O5 -1.03 1.09 -2.05", "O6 -2.04 2.30 0.88", "H -2.09 1.69 1.62", "H 3.99 -1.95 1.07", "H 4.08 0.16 0.60", "H 2.21 1.13 1.19", "La 2.13 -0.74 -0.95", "H 1.75 -2.89 0.71", "La -1.86 -1.01 -1.20", "La -3.60 2.57 -0.96", "La -3.93 0.11 -4.26", "La 0.03 2.64 -0.40", "La 0.05 0.17 -4.18", "H -3.66 4.30 1.29", "O 4.39 0.36 -0.30", "La -1.93 -3.19 -4.17", "La -1.99 3.58 -4.13", "O 4.61 -2.47 0.52", "O -1.69 3.75 -1.70", "O 2.12 1.81 0.50", "O -3.95 2.48 -4.73", "La 1.95 -3.18 -4.12", "O 1.69 -3.01 -0.25", "O -3.94 4.52 0.40", "O -1.93 -0.93 -4.91", "O -3.91 0.24 -0.30"]}, "run_times": ["the ground state of a slab in VASP, in PBEsol and then r²SCAN and then HSE06, with its answer to a field (110 atoms): 5,473 s on 16 vCPUs (AMD EPYC).", "a core hole of a slab in VASP, in PBEsol and then r²SCAN and then HSE06, 6 runs (110 atoms): 1,453 to 2,842 s each on 16 vCPUs (AMD EPYC, Intel Xeon)."]}